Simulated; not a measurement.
{"formula": "CsGdBeF6", "space_group": "P2_1/m", "property": "band gap", "method": {"name": "HSE06, without phonons or spin–orbit coupling", "program": "dft", "known_error": "In our tests on 19 halides to which it gave over 6 eV, HSE06 was 2 eV narrower than the measured gap on average."}, "notes": ["The least direct gap is taken within one spin.", "HSE06 with spin–orbit coupling isn't set up here for magnets.", "Coordinates of k are in the reciprocal axes of the conventional cell.", "The remaining notes are on the crystal's structure and ground state.", "r²SCAN can choose the wrong magnetic order, or give one to a crystal that really has none."], "caution": "The crystal's structure or ground state is in some doubt; see the notes after the results.", "structure": {"cell": {"a": 6.617, "b": 5.979, "c": 7.582, "beta": 114.88}, "sites": [["Cs", "2e", 0.1048, 0.25, 0.2297], ["Gd", "2e", 0.4031, 0.25, 0.8222], ["Be", "2e", 0.7656, 0.25, 0.5294], ["F", "2e", 0.0096, 0.25, 0.689], ["F", "2e", 0.6106, 0.25, 0.6356], ["F", "4f", 0.275, 0.5409, 0.6017], ["F", "4f", 0.3158, 0.5007, 0.0119]], "relaxed_in": "r²SCAN", "starting_structure": "a guess, made by putting other elements into another crystal's structure, and relaxing or resizing it with learned potentials"}, "values": {"band_gap_eV": 9.61, "gap_type": "indirect", "valence_top_at": "zone-boundary point k = (0.5, 0, −0.5)", "conduction_bottom_at": "Γ", "least_direct_gap_eV": 9.67, "least_direct_gap_at": "Γ", "band_gap_with_spin_orbit_eV": null}, "ground_state": {"method": "r²SCAN", "program": "dft", "energy_above_hull_meV_per_atom": 0, "band_gap_eV": 6.46, "magnetic_order": "ferromagnetic", "kind_of_order_is_decided_in_this_method": false}, "notes_on_the_results": {"notes": ["Both edges belong to the majority spin.", "The remaining notes are on the crystal's structure and ground state.", "The magnetic order is undecided, since the lowest states are too close to rank with confidence."]}, "run_times": {"this_property": ["HSE06 single point with band energies (18 atoms, 24 k-points, bands at 7 k-points, spin-polarised): 54 s on 16 vCPUs (Intel Xeon)."]}}